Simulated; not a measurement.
{"formula": "HfRh4Zn2Si", "space_group": "P4/mmm", "property": "band gap", "method": {"name": "HSE06, without phonons or spin–orbit coupling", "program": "dft", "known_error": "In our tests HSE06 closed several narrow gaps, of up to 0.3 eV, and an optical one of 0.75 eV. A zero can also be false where the real crystal has a lower symmetry."}, "values": {"band_gap_eV": 0.0}, "structure": {"cell": {"a": 4.181, "c": 6.37}, "sites": [["Hf", "1a", 0, 0, 0], ["Rh", "4i", 0, 0.5, 0.2714], ["Zn", "1b", 0, 0, 0.5], ["Zn", "1c", 0.5, 0.5, 0], ["Si", "1d", 0.5, 0.5, 0.5]], "relaxed_in": "r²SCAN", "starting_structure": "a calculated one from the Open Quantum Materials Database"}, "ground_state": {"method": "r²SCAN", "program": "dft", "energy_above_hull_meV_per_atom": 0, "band_gap_eV": 0.0, "band_gap_with_spin_orbit_eV": 0.0, "magnetic_order": "none"}, "run_times": {"this_property": ["HSE06 single point with band energies (8 atoms, 245 k-points, bands at 7 k-points): 30 s on 16 vCPUs (AMD EPYC)."]}}